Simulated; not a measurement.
{"formula": "Cu2InAlS4", "space_group": "I-4", "property": "Seebeck coefficient against doping and temperature", "of": {"carriers": "holes"}, "method": {"name": "Boltzmann equation at a constant relaxation time, on HSE06's bands with spin–orbit coupling, as our own script fitted them to its levels and r²SCAN's", "program": "The DFT code and BoltzTraP2 26.3.1", "known_error": "In our only tests with gaps over 1 eV in r²SCAN, on three oxides and TiCoSb, whose gaps reach 2.2 eV, it fell short of all 14 measured coefficients, typically by a third."}, "notes": ["BoltzTraP2 interpolated the bands from 306 k-points that symmetry leaves distinct, and misses further points near the edges by about 1 meV.", "Each mass is that of one parabolic band with as many holes and the same conductivity or Seebeck coefficient.", "The values without an axis are for grains of all orientations side by side.", "While one sign of carrier conducts, the coefficient depends on how the relaxation time changes with energy, and not on its length. The second set of values has scattering in proportion to the density of states, which in doped crystals missed measurements by more, nearly always falling short, and sometimes had the wrong sign.", "Doping only moves the Fermi level in the static crystal's bands, which is crude at 10²¹ per cm³. Phonon drag and polarons are left out, and whether the crystal can be so doped or so heated isn't calculated.", "The remaining notes are on the crystal's structure and ground state.", "r²SCAN puts Cu's and Ag's filled d levels too high, so such a compound's gap is typically 0.6 to 1.1 eV too narrow, and can close."], "caution": "Some of these results are doubtful; see the notes after them.", "values": {"net_doping_per_cm3": [1e+18, 1e+19, 1e+20, 1e+21], "seebeck_coefficient_microvolt_per_K": {"300 K": [654, 456, 262, 95], "600 K": [740, 542, 345, 159], "900 K": [788, 590, 392, 200]}, "seebeck_coefficient_with_scattering_by_density_of_states_microvolt_per_K": {"300 K": [572, 377, 200, 58], "600 K": [678, 480, 285, 106], "900 K": [730, 532, 335, 146]}, "seebeck_coefficient_by_axis_microvolt_per_K": {"a": {"300 K": [656, 458, 264, 95], "600 K": [741, 543, 345, 159], "900 K": [788, 589, 392, 199]}, "c": {"300 K": [651, 453, 260, 94], "600 K": [740, 541, 344, 159], "900 K": [789, 590, 393, 201]}}, "conductivity_over_relaxation_time_1e18_per_ohm_m_s": {"300 K": [0.022, 0.22, 2.3, 23], "600 K": [0.022, 0.22, 2.1, 20], "900 K": [0.019, 0.19, 1.9, 18]}, "conductivity_over_relaxation_time_by_axis_1e18_per_ohm_m_s": {"a": {"300 K": [0.021, 0.21, 2.1, 22], "600 K": [0.02, 0.2, 2.0, 19], "900 K": [0.018, 0.18, 1.8, 17]}, "c": {"300 K": [0.025, 0.25, 2.5, 25], "600 K": [0.024, 0.24, 2.4, 22], "900 K": [0.021, 0.21, 2.1, 20]}}, "fermi_level_below_the_valence_band_top_eV": {"300 K": [-0.12, -0.06, 0.01, 0.11], "600 K": [-0.3, -0.18, -0.06, 0.09], "900 K": [-0.52, -0.34, -0.16, 0.04]}, "conductivity_mass_in_electron_masses": {"300 K": [1.3, 1.3, 1.2, 1.2], "600 K": [1.3, 1.3, 1.3, 1.4], "900 K": [1.5, 1.5, 1.5, 1.6]}, "seebeck_mass_in_electron_masses": {"300 K": [3.5, 3.5, 3.5, 3.4], "600 K": [3.4, 3.4, 3.4, 3.3], "900 K": [3.3, 3.3, 3.3, 3.2]}, "highest_power_factor_over_relaxation_time_1e10_W_per_m_K2_s": {"300 K": 22, "600 K": 52, "900 K": 71}, "doping_at_that_power_factor_per_cm3": {"300 K": 5e+20, "600 K": 1e+21, "900 K": 1e+21}, "seebeck_coefficient_at_that_power_factor_microvolt_per_K": {"300 K": 138, "600 K": 159, "900 K": 200}, "gap_of_these_bands_eV": 2.06}, "structure": {"cell": {"a": 5.406, "c": 10.805}, "sites": [["Cu", "2a", 0, 0, 0], ["Cu", "2c", 0, 0.5, 0.25], ["In", "2b", 0, 0, 0.5], ["Al", "2d", 0, 0.5, 0.75], ["S", "8g", 0.2319, 0.2399, 0.8674]], "relaxed_in": "r²SCAN", "starting_structure": "a calculated one from the Materials Project"}, "ground_state": {"method": "r²SCAN", "program": "dft", "energy_above_hull_meV_per_atom": 5, "magnetic_order": "none"}, "notes_on_the_results": {"notes": ["The bands are r²SCAN's, corrected by a fit to HSE06's own levels at 50 k-points. Near the edges the fit misses a point that is left out of it by about 4 meV, on average.", "The bands have a gap of 2.06 eV, against a gap of 1.15 eV in r²SCAN with spin–orbit coupling.", "Within 0.3 eV of their top, the valence bands have maxima at Γ (one valley) and at Γ (one valley, shared by 2 bands, 0.03 eV lower).", "The highest power factor is sought among the dopings of 10¹⁷ to 10²¹ per cm³ that give the coefficient the carriers' own sign, and leave the Fermi level within 0.5 eV of the gap. At 600 and 900 K it is still rising at one of those limits."]}, "run_times": {"this_property": ["r²SCAN+SOC single point with band energies, 5 runs (8 atoms, 75 k-points): from 5 s (bands at 17 k-points) to 17 s (bands at 100 k-points) on 16 vCPUs, summing to 58 s.", "r²SCAN+SOC single point with band energies, 2 runs (8 atoms, 75 k-points): 9 s (bands at 8 k-points) and 10 s (bands at 5 k-points) on 4 vCPUs (AMD EPYC 9R45).", "Gaussian-process model of a hybrid's correction to the bands, 3 runs: 2 s each on 4 vCPUs, summing to 6 s.", "HSE06+SOC single point with band energies, 2 runs (8 atoms, 32 k-points, light settings): 60 s (bands at 19 k-points) and 1.9 min (bands at 23 k-points) on 16 vCPUs.", "BoltzTraP2, band interpolation and Boltzmann transport (8 atoms, 12 bands, 306 irreducible k-points): 16 s on 4 vCPUs (Intel Xeon).", "BoltzTraP2, band interpolation and search for valleys (8 atoms, 12 bands, 306 irreducible k-points): 23 s on 4 vCPUs (Intel Xeon).", "Together these used 65 vCPU-minutes."]}}